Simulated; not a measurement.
{"formula": "Ba2MgGa2", "space_group": "C2/m", "property": "relaxed structure and formation energy", "method": {"name": "r²SCAN", "program": "dft", "known_error": "On alloys and other crystals with few anions or none in our tests, it missed measured formation enthalpies by 0.05 eV per atom and volumes by 1.5% on average. Its competing phases and elements may have used any of our builds. Put on one zero, their energies agreed within 0.13 meV per atom in nine of ten, but about one magnetic run in fifty ended in another state."}, "notes": ["A learned potential took the relaxation's first steps, and DFT finished it. No distortion of lower symmetry was looked for, except any that an order of spins or orbitals brings, so the crystal may be unstable against one.", "The hull is built from a list of measured and predicted phases of these elements, in the same method. Most of those were relaxed by a learned potential and then loosely by DFT, which in a few left the potential's cell as it was.", "The states at the Fermi level are averaged over about 0.1 eV.", "A label such as Ba1 counts that element's sites, in the structure's order.", "The formation energy is relative to bcc Ba, hcp Mg and α-Ga.", "Our list of phases has no other structure of this formula, so none was compared."], "structure": {"cell": {"a": 11.487, "b": 5.248, "c": 11.677, "beta": 115.58}, "sites": [["Ba", "4i", 0.0919, 0, 0.3811], ["Ba", "4i", 0.3121, 0, 0.8266], ["Mg", "4i", 0.3589, 0, 0.1374], ["Ga", "4i", 0.0778, 0, 0.9478], ["Ga", "4i", 0.4023, 0, 0.3983]], "relaxed_in": "r²SCAN", "before_relaxation": {"source": "a calculated one from the Alexandria database", "space_group": "C2/m", "cell": {"a": 11.556, "b": 5.263, "c": 11.855, "beta": 116.26}, "sites": [["Ba", "4i", 0.092, 0, 0.3833], ["Ba", "4i", 0.3102, 0, 0.8254], ["Mg", "4i", 0.3613, 0, 0.1371], ["Ga", "4i", 0.0765, 0, 0.9455], ["Ga", "4i", 0.4, 0, 0.3963]]}}, "values": {"formation_energy_eV_per_atom": -0.379, "energy_above_hull_meV_per_atom": 39, "cohesive_energy_eV_per_atom": 2.67, "band_gap_eV": 0.0, "states_at_fermi_level_per_eV_per_atom": 0.67, "unenhanced_sommerfeld_coefficient_mJ_per_K2_per_mol_of_atoms": 1.58, "density_g_per_cm3": 4.59, "volume_Å3_per_atom": 31.74, "magnetic_order": "none", "dimensions_of_bonding": 3, "is_polar": false, "nearest_neighbours_Å": {"Ga–Ga": 2.46, "Mg–Ga": 2.87, "Ba–Mg": 3.41, "Ba–Ga": 3.47}, "neighbours": {"Ba1": "6 Ga (2 at 3.47, 2 at 3.48 and 2 at 3.66 Å), 2 Mg at 3.95 Å and 6 Ba at 4.04 to 4.37 Å", "Ba2": "4 Mg (2 at 3.41, 1 at 3.43 and 1 at 3.62 Å), 7 Ga (3 at 3.54, 2 at 3.78 and 2 at 3.80 Å) and 3 Ba (2 at 4.04 and 1 at 4.21 Å)", "Mg": "4 Ga (1 at 2.87, 2 at 3.00 and 1 at 3.02 Å) and 6 Ba at 3.41 to 3.95 Å", "Ga1": "1 Ga at 2.56 Å, 3 Mg (2 at 3.00 and 1 at 3.02 Å) and 6 Ba (1 at 3.48, 3 at 3.54 and 2 at 3.80 Å)", "Ga2": "1 Ga at 2.46 Å, 1 Mg at 2.87 Å and 7 Ba at 3.47 to 3.78 Å"}, "lowest_mixture_of_other_formulas": [{"formula": "BaMgGa", "space_group": "P4/nmm", "share_of_atoms": 0.6, "formation_energy_eV_per_atom": -0.372, "structure_is_from": "OQMD"}, {"formula": "Ba8Ga7", "space_group": "P2_13", "share_of_atoms": 0.231, "formation_energy_eV_per_atom": -0.468, "structure_is_from": "the Materials Project"}, {"formula": "Ba5Ga6", "space_group": "P6_3/mcm", "share_of_atoms": 0.169, "formation_energy_eV_per_atom": -0.515, "structure_is_from": "the Materials Project"}], "energy_above_that_mixture_meV_per_atom": 39}, "notes_on_the_results": {"notes": ["The relaxed crystal is itself among the listed phases, one from Alexandria.", "No lower state came from starting with parallel or opposed spins."]}, "run_times": {"relaxation_and_ground_state": ["The learned potential PET-MAD, first guess at the structure, which DFT may not use (10 atoms): 9 s on 4 vCPUs (Intel Xeon).", "r²SCAN single point, 3 runs (10 atoms): from 12 s (120 k-points, light settings) to 39 s (50 k-points, spin-polarised) on 4 vCPUs (AMD EPYC), summing to 64 s.", "r²SCAN single point, 8 runs: from 11 s (10 atoms, 288 k-points) to 20 s (10 atoms, 120 k-points, spin-polarised, light settings) on 16 vCPUs (AMD EPYC), summing to 2.0 min.", "r²SCAN relaxation (10 atoms, 128 k-points, 6 steps): 14 s on 16 vCPUs (AMD EPYC).", "r²SCAN single point with band energies (10 atoms, 192 k-points, bands at 221 k-points): 14 s on 16 vCPUs (AMD EPYC).", "Together these used 44 vCPU-minutes."]}}